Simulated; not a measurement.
{"formula": "C16H16CuN4O8", "space_group": "P-1", "property": "refractive index and optical absorption", "method": {"name": "r²SCAN+rVV10 by independent particles, moved to HSE06's gap, without excitons, local fields, phonons or spin–orbit coupling", "program": "dft", "known_error": "We have no test on magnets, and in our tests on 54 other crystals with direct gaps over 1.2 eV, it missed the refractive index measured below the gap by 3% on average."}, "notes": ["The onsets share the error of HSE06's gap. In our tests on nine magnetic oxides of copper, HSE06's gap was always wider than the measured one, by 1.4 eV on average.", "Coordinates of k are in the reciprocal axes of the conventional cell.", "The remaining notes are on the crystal's structure and ground state.", "r²SCAN binds monovalent Cu in oxides too weakly against divalent Cu and the metal, by about 0.1 eV for each Cu atom in our test against measurement. So it makes Cu₂O unstable against CuO and Cu, though the real one is stable.", "Without a U, the gap in r²SCAN+rVV10 of a compound with moments on an open d shell can be several times too narrow.", "r²SCAN+rVV10 can choose the wrong magnetic order, or give one to a crystal that really has none."], "caution": "Some of these results are doubtful; see the notes after them.", "values": {"refractive_index_at_long_wavelengths": 1.79, "electronic_permittivity": 3.22, "refractive_index_at_589_nm": 1.85, "refractive_index_at_589_nm_by_polarisation": {"at 26° from a": 1.53, "at 17° from c": 1.98, "at 45° from b": 2.02}, "birefringence_at_long_wavelengths": 0.421, "birefringence_at_589_nm": 0.49, "abbe_number": null, "onset_of_direct_absorption_at_1_per_μm_eV": 2.44, "onset_above_band_gap_eV": 0.01, "onset_of_direct_absorption_at_10_per_μm_eV": 5.34, "direct_absorption_at_589_nm_per_μm": 0, "efficiency_of_an_ideal_solar_cell_0.5_μm_thick_by_direct_absorption_percent": 7.9}, "structure": {"cell": {"a": 6.96, "b": 7.641, "c": 8.053, "alpha": 108.88, "beta": 90.78, "gamma": 93.39}, "sites": [["N", "2i", 0.0534, 0.1751, 0.8724], ["N", "2i", 0.3349, 0.46, 0.246], ["H", "2i", -0.0027, 0.2673, 0.4963], ["H", "2i", 0.0996, 0.9656, 0.3558], ["H", "2i", 0.2118, 0.5469, 0.6658], ["H", "2i", 0.3159, 0.5813, 0.9693], ["H", "2i", 0.3699, 0.8389, 0.8163], ["H", "2i", 0.3758, 0.4534, 0.3648], ["H", "2i", 0.385, 0.879, 0.023], ["H", "2i", 0.3776, 0.5793, 0.2187], ["Cu", "1a", 0, 0, 0], ["C", "2i", 0.0059, 0.8436, 0.2906], ["C", "2i", 0.0482, 0.287, 0.6293], ["C", "2i", 0.1672, 0.3243, 0.9639], ["C", "2i", 0.1663, 0.4412, 0.7228], ["C", "2i", 0.2186, 0.3249, 0.1439], ["C", "2i", 0.2265, 0.4605, 0.8934], ["C", "2i", 0.47, 0.8874, 0.544], ["C", "2i", 0.4786, 0.9131, 0.3707], ["O", "2i", 0.1477, 0.1949, 0.193], ["O", "2i", 0.3025, 0.8856, 0.9267], ["O", "2i", 0.433, 0.7515, 0.5952], ["O", "2i", 0.4496, 0.8069, 0.2162]], "relaxed_in": "r²SCAN+rVV10", "starting_structure": "a measured one from the Crystallography Open Database"}, "ground_state": {"method": "r²SCAN+rVV10", "program": "dft", "energy_above_hull_meV_per_atom": 219, "magnetic_order": "ferromagnetic", "kind_of_order_is_decided_in_this_method": false}, "notes_on_the_results": {"notes": ["Every transition is moved up by 1.52 eV, which makes the least direct gap 2.44 eV, as in HSE06. That is also its band gap, to within 0.02 eV.", "The transition across r²SCAN+rVV10's least direct gap, at the zone-boundary point k = (0.5, −0.5, 0.5), is forbidden or nearly so: its Kane energy 2|p|²/m is under 0.01 eV. The first transition at that point whose mean Kane energy is 1 eV or more lies 2.96 eV higher.", "Some polarisation reaches 1 per μm at 2.44 eV, but from 2.64 to 2.85 eV none does, and only at 3.45 eV do they all. The first polarisation lies at 53° from b and the last at 6° from a, 74° apart. In between, the strongest absorption falls back to 0.00 per μm, at 2.74 eV.", "Up to 9 eV, the mean ε₂, smoothed by 0.1 eV, has 5 peaks, of which the lowest in energy and the most prominent are 0.25 at 3.0 eV, 8.4 at 5.5 eV, 2.5 at 6.9 eV and 2.5 at 8.8 eV.", "The mean index doesn't rise from 656 nm to 486, where it is 1.84 and 1.84, so it has no Abbe number.", "Sunlight (AM1.5G) offers 7.1 mA/cm² above the band gap of 2.43 eV, of which a film 500 nm thick on a mirror, with no reflection at its front, absorbs 4.1. With only the radiative loss of a perfect absorber with that gap, a film's efficiency would be 7.9%. That is as uncertain as the absorption near the edge.", "The shift exceeds the gap that it corrects, so the strength of the absorption near the edge is uncertain. Where that absorption is strong, the index is uncertain too, even at long wavelengths. In a magnet one shift for all transitions is crude, and those within an ion's own shell, which colour many such crystals, are missing. Local fields, which are strong in a molecule or a molecular ion, would lower the index most along its bonds, and can halve the birefringence, though they hardly changed a carbonate's.", "A weaker band lies below the main absorption, and the onset at 1 per μm may be either's.", "The remaining notes are on the crystal's structure and ground state.", "The magnetic order is undecided, since the lowest states are too close to rank with confidence."]}, "run_times": {"this_property": ["HSE06 single point with band energies (45 atoms, 3×3×3 k-mesh, bands at 7 k-points, spin-polarised): 75 s on 16 vCPUs (Intel Xeon).", "r²SCAN+rVV10 single point with independent-particle optics (45 atoms, 120 k-points, 60-point k-mesh for the optics, 187 bands, k·p interpolation between the k-points, spin-polarised): 62 s on 16 vCPUs (AMD EPYC).", "r²SCAN+rVV10 single point with independent-particle optics (45 atoms, 120 k-points, 1 k-point for the optics, 54 empty bands, spin-polarised): 75 s on 16 vCPUs (AMD EPYC).", "Together these used 57 vCPU-minutes."]}}